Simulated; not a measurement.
{"formula": "BiSc2TeO8", "space_group": "Cmmm", "property": "relaxed structure and formation energy", "method": {"name": "r²SCAN", "program": "dft", "known_error": "On oxides and halides in our tests, it missed measured formation enthalpies by 0.07 eV per atom and volumes by 1% on average. Its competing phases and elements may have used any of our builds. Put on one zero, their energies agreed within 0.13 meV per atom in nine of ten, but about one magnetic run in fifty ended in another state."}, "notes": ["A learned potential took the relaxation's first steps, and DFT finished it. No distortion of lower symmetry was looked for, except any that an order of spins or orbitals brings, so the crystal may be unstable against one.", "The values with spin–orbit coupling rest on a further run, with no atom moved. All the others leave it out. In our tests on four compounds of Pb, formation energies lay 0.12 eV per atom below measured enthalpies on average without the coupling, and 0.03 below with it.", "The hull is built from a list of measured and predicted phases of these elements, in the same method. Most of those were relaxed by a learned potential and then loosely by DFT, which in a few left the potential's cell as it was.", "In our tests the cohesive energies of 22 transition metals missed by 0.4 eV per atom on average, and a compound carries its elements' errors in proportion.", "Without spin–orbit coupling, which lowers free atoms of Tl, Pb, Bi and Po, the cohesive energy is too high.", "The states at the Fermi level are averaged over about 0.1 eV.", "A label such as O1 counts that element's sites, in the structure's order.", "Our list of phases has no other structure of this formula, so none was compared.", "By the formula's charges, its Bi or Te has a partly filled s shell, so in the real crystal those ions may split into two valences and open a gap. In our tests BaBiO₃, SrBiO₃ and BiO₂ were metals with one Bi site, but had gaps in lower forms with two."], "structure": {"cell": {"a": 6.678, "b": 6.851, "c": 6.615}, "sites": [["Bi", "2a", 0, 0, 0], ["Sc", "4l", 0, 0.5, 0.2583], ["Te", "2d", 0, 0, 0.5], ["O", "4g", 0.3205, 0, 0], ["O", "4h", 0.2888, 0, 0.5], ["O", "8n", 0, 0.1912, 0.2842]], "relaxed_in": "r²SCAN", "before_relaxation": {"source": "a calculated one from the Alexandria database", "space_group": "Cmmm", "cell": {"a": 6.754, "b": 6.945, "c": 6.67}, "sites": [["Bi", "2a", 0, 0, 0], ["Sc", "4l", 0, 0.5, 0.2583], ["Te", "2d", 0, 0, 0.5], ["O", "4g", 0.3225, 0, 0], ["O", "4h", 0.2899, 0, 0.5], ["O", "8n", 0, 0.1915, 0.2832]]}}, "values": {"formation_energy_eV_per_atom": -2.232, "energy_above_hull_meV_per_atom": 72, "cohesive_energy_eV_per_atom": 5.18, "band_gap_eV": 0.0, "states_at_fermi_level_per_eV_per_atom": 0.1, "unenhanced_sommerfeld_coefficient_mJ_per_K2_per_mol_of_atoms": 0.23, "density_g_per_cm3": 6.08, "volume_Å3_per_atom": 12.61, "magnetic_order": "none", "formation_energy_with_spin_orbit_eV_per_atom": -2.184, "band_gap_with_spin_orbit_eV": 0.0, "states_at_fermi_level_with_spin_orbit_per_eV_per_atom": 0.1, "dimensions_of_bonding": 3, "is_polar": false, "nearest_neighbours_Å": {"Te–O": 1.93, "Sc–O": 2.09, "Bi–O": 2.14}, "neighbours": {"Bi": "6 O (2 at 2.14 and 4 at 2.29 Å) [BiO₆ octahedron, angles 70 to 110°]", "Sc": "6 O (2 at 2.09, 2 at 2.12 and 2 at 2.13 Å) [ScO₆ octahedron, angles 70 to 104°]", "Te": "6 O (2 at 1.93 and 4 at 1.94 Å) [TeO₆ octahedron, angles 85 to 95°]", "O1": "2 Sc at 2.09 Å and 1 Bi at 2.14 Å", "O2": "1 Te at 1.93 Å and 2 Sc at 2.13 Å", "O3": "1 Te at 1.94 Å, 1 Sc at 2.12 Å and 1 Bi at 2.29 Å"}, "shortest_distances_of_other_pairs_Å": {"Sc–Sc": 3.2, "Bi–Sc": 3.75}, "lowest_mixture_of_other_formulas": [{"formula": "Sc2TeO6", "space_group": "P321", "share_of_atoms": 0.375, "formation_energy_eV_per_atom": -2.696, "structure_is_from": "the Materials Project"}, {"formula": "Bi6Te2O15", "space_group": "Pnma", "share_of_atoms": 0.319, "formation_energy_eV_per_atom": -1.293}, {"formula": "Sc6TeO12", "space_group": "R-3", "share_of_atoms": 0.264, "formation_energy_eV_per_atom": -3.33, "structure_is_by_analogy": true}, {"formula": "O2", "space_group": "C2/m", "share_of_atoms": 0.042, "formation_energy_eV_per_atom": -0.028, "structure_is_from": "the Materials Project"}], "energy_above_that_mixture_meV_per_atom": 72}, "notes_on_the_results": {"notes": ["Through its 6 O, Bi shares edges with 2 Te, and corners with 8 Sc. Through its 6 O, Sc shares edges with 2 Sc, and corners with 4 Bi and 4 Te. Through its 6 O, Te shares edges with 2 Bi, and corners with 8 Sc.", "The formation energy is relative to rhombohedral Bi, hcp Sc (ferromagnetic in r²SCAN, unlike the real metal; the moments lower that metal by about 40 meV per Sc atom), trigonal Te and O₂ molecules.", "No lower state came from starting with parallel spins.", "Its Fermi level lies about 0.8 eV below a gap of about 1.5 eV, with 1 hole between them for every 12 atoms."]}, "run_times": {"relaxation_and_ground_state": ["The learned potential PET-MAD, first guess at the structure, which DFT may not use (12 atoms): 12 s on 4 vCPUs (Intel Xeon).", "r²SCAN single point, 5 runs (12 atoms): from 7 s (108 k-points, light settings) to 21 s (576 k-points) on 4 vCPUs (AMD EPYC), summing to 60 s.", "r²SCAN relaxation (12 atoms, 256 k-points, 5 steps): 9 s on 16 vCPUs (AMD EPYC).", "r²SCAN single point with band energies (12 atoms, 300 k-points, bands at 244 k-points): 11 s on 16 vCPUs (AMD EPYC).", "r²SCAN single point with density of states (12 atoms, 108 k-points, 864-point k-mesh for the density of states): 9 s on 16 vCPUs (AMD EPYC).", "r²SCAN+SOC single point with density of states (12 atoms, 108 k-points, 864-point k-mesh for the density of states): 20 s on 16 vCPUs (AMD EPYC).", "Together these used 18 vCPU-minutes."]}}